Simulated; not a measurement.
{"formula": "Zr5Si4", "space_group": "P6_3/mcm", "property": "relaxed structure and formation energy", "method": {"name": "r²SCAN", "program": "dft", "known_error": "On alloys and other crystals with few anions or none in our tests, it missed measured formation enthalpies by 0.05 eV per atom and volumes by 1.5% on average. Its competing phases and elements may have used any of our builds. Put on one zero, their energies agreed within 0.13 meV per atom in nine of ten, but about one magnetic run in fifty ended in another state."}, "notes": ["A learned potential took the relaxation's first steps, and DFT finished it. No distortion of lower symmetry was looked for, except any that an order of spins or orbitals brings, so the crystal may be unstable against one.", "The hull is built from a list of measured and predicted phases of these elements, in the same method. Most of those were relaxed by a learned potential and then loosely by DFT, which in a few left the potential's cell as it was.", "In our tests the cohesive energies of 22 transition metals missed by 0.4 eV per atom on average, and a compound carries its elements' errors in proportion.", "The states at the Fermi level are averaged over about 0.1 eV.", "A label such as Zr1 counts that element's sites, in the structure's order.", "The formation energy is relative to ω-Zr (lower in r²SCAN than its usual form) and diamond Si."], "values": {"formation_energy_eV_per_atom": -0.857, "energy_above_hull_meV_per_atom": 94, "cohesive_energy_eV_per_atom": 6.09, "band_gap_eV": 0.0, "states_at_fermi_level_per_eV_per_atom": 0.42, "unenhanced_sommerfeld_coefficient_mJ_per_K2_per_mol_of_atoms": 0.99, "density_g_per_cm3": 5.71, "volume_Å3_per_atom": 18.38, "magnetic_order": "none", "dimensions_of_bonding": 3, "is_polar": false, "nearest_neighbours_Å": {"Zr–Si": 2.63, "Zr–Zr": 2.83}, "neighbours": {"Zr1": "8 Zr (2 at 2.83 and 6 at 3.35 Å) and 6 Si at 2.90 Å", "Zr2": "7 Si at 2.63 to 3.00 Å and 8 Zr (4 at 3.35 and 4 at 3.59 Å)", "Si1": "6 Zr at 2.63 Å and 2 Si at 2.83 Å", "Si2": "9 Zr at 2.78 to 3.00 Å"}, "lowest_mixture_of_other_formulas": [{"formula": "Zr3Si2", "space_group": "P4/mbm", "share_of_atoms": 0.556, "formation_energy_eV_per_atom": -0.928, "structure_is_from": "the Materials Project"}, {"formula": "ZrSi", "space_group": "Cmcm", "share_of_atoms": 0.444, "formation_energy_eV_per_atom": -0.98, "structure_is_from": "the Materials Project"}], "energy_above_that_mixture_meV_per_atom": 94}, "measured": ["Measured on Zr5Si4 (P41212): density 5.682 g/cm³ (X-ray).", "Measured on Zr5Si4 (P41212): formation enthalpy -195.3 kcal/mol, or -0.941 eV/atom (298 K).", "Measured on Zr5Si4 (P41212): formation enthalpy -195.3 kcal/mol (298 K)."], "structure": {"cell": {"a": 8.221, "c": 5.653}, "sites": [["Zr", "4d", "1/3", "2/3", 0], ["Zr", "6g", 0.2696, 0, 0.25], ["Si", "2b", 0, 0, 0], ["Si", "6g", 0.6073, 0, 0.25]], "relaxed_in": "r²SCAN", "before_relaxation": {"source": "a calculated one from the Alexandria database", "space_group": "P6_3/mcm", "cell": {"a": 8.215, "c": 5.697}, "sites": [["Zr", "4d", "1/3", "2/3", 0], ["Zr", "6g", 0.2696, 0, 0.25], ["Si", "2b", 0, 0, 0], ["Si", "6g", 0.6082, 0, 0.25]]}}, "notes_on_the_results": {"notes": ["Another structure of this formula, one from the Materials Project in space group P4_12_12, lies 94 meV per atom below the crystal. That structure has a formation energy of −0.951 eV per atom and 18.5 Å³ per atom, and is listed with 36 atoms in its primitive cell. On its own mesh of k-points, that structure's gap is zero in r²SCAN. The Materials Project or the COD lists a sample in that space group.", "The relaxed crystal is itself among the listed phases, one built by analogy with a form of Zr₅Sn₄.", "No lower state came from starting with parallel or opposed spins. The first, coarse run had moments, which died in the relaxation."]}, "run_times": {"relaxation_and_ground_state": ["The learned potential PET-MAD, first guess at the structure, which DFT may not use (18 atoms): 16 s on 4 vCPUs (AMD EPYC).", "r²SCAN single point, 5 runs (18 atoms): from 11 s (175 k-points, light settings) to 32 s (324 k-points) on 4 vCPUs (AMD EPYC), summing to 93 s.", "r²SCAN single point, 8 runs (spin-polarised, light settings): from 7 s (18 atoms, 175 k-points) to 52 s (36 atoms, 100 k-points) on 16 vCPUs (AMD EPYC), summing to 2.5 min.", "r²SCAN relaxation, 2 runs (18 atoms, 175 k-points, spin-polarised, 5 steps): 17 to 18 s each on 16 vCPUs (AMD EPYC).", "r²SCAN single point with band energies (18 atoms, 175 k-points, bands at 78 k-points): 16 s on 16 vCPUs (AMD EPYC).", "Together these used 61 vCPU-minutes."]}}